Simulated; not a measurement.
{"material": "amorphous SiO₂/largely crystalline HfO₂ with an oxide layer of 75% Bi and 25% La", "family": "dipole layers between amorphous silica and largely crystalline hafnia", "design": {"dopant": "La", "codopant": "Bi", "share": 75}, "added_cations_1e14_per_cm2": {"Bi": 5.44, "La": 1.81}, "method": "Learned potentials made this structure. NEP89 quenched the two films, and PET-MAD relaxed them, and then, with every mass set to 25 u, melted the middle of the stack at 5000 K, held it at 3200 K for 4.5 ps, cooled it to 1400 K in 9 ps and then to 100 K, and relaxed it. r²SCAN at 500 eV (PAW, Γ point, dipole correction) then relaxed it for up to 12 steps, towards 0.12 eV/Å. Atoms tagged 0 stayed where the potentials put them, and those tagged 2 moved as one body. The undoped stacks' and crystalline oxides' values were calculated beforehand in the DFT code, with the same PAW files. A threshold shift is the vacuum step of a blank, which is the same stack with a layer of HfO₂, less this stack's.", "check_against_measurements": "This method missed its check: for six elements, differences between mean shifts were 0.32 V off, where 0.25 was allowed and predicting no change gives 0.44. That supports a large change's direction, and not its size. The other quantities are unchecked. No measured shift was compared for Bi.", "limits": "There is no silicon channel, gate metal or fixed charge, and the layer was put at the interface by hand. The potentials have no explicit long-range electrostatics. PET-MAD's energies favour large dipoles more than r²SCAN's do, so it probably exaggerates differences between layers. The slab's free faces can set its gap. The melt's height is fixed by an assumed volume for each oxide, which the added thickness mostly repeats.", "note": "This is one small glass. Its step scatters from glass to glass by 0.6 to 1.2 V, depending on the layer, so only the mean of many is a prediction. A state's shares are as the DFT code divides it among the atoms, and another division would give other shares.", "zero_of_the_shifts": "The blank only adds HfO₂ to HfO₂, which should shift nothing, yet its vacuum step lies 0.26 ± 0.05 V from that of the stack with no layer, for an unknown cause. So the zero of these shifts is unsure by about that much, and those from the blank were mostly more negative than the measured ones.", "threshold_shift_of_all_cells_V": {"mean": -0.705, "standard_error": 0.06, "cells": 126, "mean_from_the_stack_with_no_layer": -0.448}, "r2SCAN": {"vacuum_step_hafnia_less_silica_eV": -0.009, "slab_gap_eV": 1.731, "highest_filled_state_shares": {"O": 0.96, "Si": 0.0, "Hf": 0.04, "La": 0.0, "Bi": 0.0}, "lowest_empty_state_shares": {"O": 0.39, "Si": 0.03, "Hf": 0.0, "La": 0.0, "Bi": 0.58}, "threshold_shift_V": -1.515, "largest_force_left_eV_per_angstrom": 0.116, "dopants": {"Bi": {"effective_coordination_number": 3.57, "oxygen_bond_angstrom": 2.202, "share_of_its_oxygens_on_Si": 0.53, "share_of_its_oxygens_on_Hf": 0.59}, "La": {"effective_coordination_number": 5.74, "oxygen_bond_angstrom": 2.482, "share_of_its_oxygens_on_Si": 0.13, "share_of_its_oxygens_on_Hf": 0.93}}, "Si_O_Si_bridges": 40, "oxygens_on_one_Si": 16, "O_O_bonds": 0}, "structure_from_the_learned_potentials": {"cell_angstrom": [10.5, 10.5, 30.0], "elements": "O Si Si O O O Si O O O O Si O Si Si O Si Si O O O Si Si O O O O O O O O O Si O O O Si Si O O O Si O O O O Si O Si O Si O O O O Si O O Si Si O O Si Si O O Si O Si O O O Hf O O Hf O O Hf O O O Hf Hf Hf O O Hf O O Hf O O Hf O O O Hf O O O O O O Hf Hf O O O O O O O O O O O Hf Hf O O O O O O Hf Hf O O Hf O O Hf Hf Hf O O O O Hf O Hf Hf Hf La O Bi O Bi Bi O O O O O O Bi Bi O Bi La O O O", "tags": "11011110011110101111101110110111100101000000001100000110011111001001000012212211222112212211122211111112211121121222122111212212221122222111122111111111111111111111", "positions_angstrom": [[1.572, 2.718, 9.865], [1.617, 7.408, 10.663], [0.545, 3.571, 9.003], [0.194, 1.45, 11.891], [7.382, 9.452, 15.822], [8.696, 5.423, 11.95], [4.377, 0.979, 11.846], [4.433, 6.752, 5.416], [5.133, 9.379, 5.912], [6.004, 5.072, 12.278], [4.86, 5.512, 9.652], [10.286, 5.115, 11.586], [8.978, 4.951, 15.148], [8.955, 9.348, 7.053], [0.373, 8.797, 15.227], [5.259, 4.156, 5.472], [5.579, 6.38, 13.172], [7.466, 5.502, 15.168], [5.548, 7.641, 12.014], [5.344, 0.999, 10.544], [6.486, 4.191, 15.015], [8.358, 6.497, 8.307], [4.28, 8.635, 11.58], [7.764, 3.121, 12.596], [2.822, 1.244, 11.554], [4.256, 7.725, 7.854], [8.68, 6.833, 9.854], [0.743, 6.418, 11.599], [6.817, 6.023, 8.23], [4.904, 2.073, 12.884], [1.834, 8.678, 14.483], [7.439, 6.281, 16.599], [5.664, 10.216, 9.586], [9.848, 2.943, 8.029], [9.446, 10.3, 8.267], [4.434, 9.967, 12.52], [4.066, 5.213, 5.85], [1.391, 1.426, 10.826], [5.896, 3.523, 7.883], [5.955, 1.586, 5.957], [10.474, 4.151, 5.74], [6.244, 3.152, 6.337], [1.408, 8.662, 8.09], [2.59, 8.597, 5.849], [10.284, 9.016, 6.127], [8.441, 7.936, 7.627], [7.389, 4.449, 11.708], [7.54, 0.722, 13.844], [6.064, 0.06, 6.571], [7.864, 3.404, 6.15], [1.165, 8.214, 6.557], [2.559, 4.74, 5.403], [1.379, 4.453, 7.906], [7.117, 9.545, 9.907], [1.201, 0.306, 9.67], [1.242, 4.994, 6.354], [0.971, 6.608, 6.386], [2.483, 6.636, 9.503], [8.384, 10.354, 14.982], [0.405, 9.602, 9.019], [4.568, 9.098, 10.059], [7.095, 4.161, 10.137], [9.262, 3.897, 6.814], [3.867, 6.323, 8.643], [2.771, 8.074, 11.612], [5.434, 0.229, 8.07], [4.122, 8.143, 6.256], [0.376, 8.486, 10.261], [6.134, 4.733, 8.944], [9.126, 5.378, 7.456], [7.634, 10.082, 6.414], [3.843, 5.244, 7.449], [3.654, 7.299, 18.639], [5.581, 7.625, 22.78], [5.58, 10.348, 22.587], [9.494, 6.027, 17.011], [9.08, 7.625, 22.779], [7.332, 5.139, 24.542], [6.39, 2.343, 14.119], [7.473, 6.241, 20.94], [9.083, 10.348, 22.588], [0.33, 2.698, 24.592], [9.08, 3.846, 24.169], [9.305, 7.095, 20.091], [8.875, 10.315, 20.47], [3.83, 5.139, 24.542], [9.079, 2.374, 22.779], [10.339, 0.884, 17.36], [3.83, 7.947, 24.594], [7.33, 2.697, 24.597], [1.526, 3.512, 17.814], [7.864, 8.682, 20.152], [0.375, 4.159, 12.74], [9.082, 9.095, 24.171], [0.331, 7.947, 24.593], [0.331, 10.39, 24.544], [0.042, 8.999, 20.414], [2.404, 4.9, 20.548], [0.797, 5.071, 16.773], [9.262, 5.34, 18.932], [1.608, 0.656, 18.684], [7.376, 1.291, 20.953], [0.476, 6.261, 20.935], [0.33, 5.14, 24.542], [2.081, 3.845, 24.168], [3.648, 0.253, 18.233], [5.129, 2.059, 15.652], [3.71, 1.062, 20.869], [7.33, 10.388, 24.544], [5.458, 0.96, 18.725], [2.99, 9.061, 19.475], [9.082, 5.099, 22.584], [3.377, 2.433, 17.914], [2.081, 10.348, 22.587], [5.581, 5.099, 22.586], [5.581, 2.374, 22.781], [6.637, 3.686, 19.77], [5.581, 3.846, 24.169], [7.33, 6.51, 23.068], [0.486, 9.685, 16.543], [4.622, 8.922, 17.554], [8.867, 0.325, 18.577], [2.081, 2.373, 22.779], [1.182, 3.569, 19.831], [3.831, 2.698, 24.595], [3.83, 1.259, 23.07], [5.722, 5.375, 20.402], [7.331, 7.947, 24.596], [2.08, 5.099, 22.586], [2.081, 9.095, 24.17], [4.19, 3.831, 20.523], [3.844, 6.47, 20.844], [0.33, 6.509, 23.068], [5.582, 9.095, 24.171], [0.329, 1.259, 23.069], [2.08, 7.625, 22.778], [3.83, 10.389, 24.545], [2.702, 5.456, 18.622], [5.494, 6.588, 18.778], [1.63, 10.234, 20.495], [9.069, 1.099, 15.776], [7.33, 1.259, 23.07], [3.83, 6.51, 23.068], [5.459, 2.043, 20.363], [9.234, 3.385, 20.121], [3.149, 4.028, 15.872], [2.879, 1.902, 15.039], [10.27, 4.484, 10.101], [3.872, 8.738, 15.375], [8.03, 8.213, 11.214], [0.13, 1.105, 20.964], [1.158, 2.17, 16.181], [3.024, 7.15, 16.579], [4.222, 6.468, 13.958], [3.243, 0.173, 16.232], [10.114, 2.801, 18.057], [1.947, 5.93, 15.16], [9.808, 2.541, 13.533], [9.285, 7.688, 18.135], [4.894, 3.667, 17.069], [7.065, 8.596, 17.872], [0.0, 7.251, 15.591], [9.631, 9.467, 14.304], [6.938, 6.614, 14.049]]}, "structure_after_r2SCAN": {"cell_angstrom": [10.5, 10.5, 30.0], "elements": "O Si Si O O O Si O O O O Si O Si Si O Si Si O O O Si Si O O O O O O O O O Si O O O Si Si O O O Si O O O O Si O Si O Si O O O O Si O O Si Si O O Si Si O O Si O Si O O O Hf O O Hf O O Hf O O O Hf Hf Hf O O Hf O O Hf O O Hf O O O Hf O O O O O O Hf Hf O O O O O O O O O O O Hf Hf O O O O O O Hf Hf O O Hf O O Hf Hf Hf O O O O Hf O Hf Hf Hf La O Bi O Bi Bi O O O O O O Bi Bi O Bi La O O O", "tags": "11011110011110101111101110110111100101000000001100000110011111001001000012212211222112212211122211111112211121121222122111212212221122222111122111111111111111111111", "positions_angstrom": [[1.56, 2.695, 9.85], [1.611, 7.388, 10.655], [0.545, 3.571, 9.003], [0.197, 1.517, 11.958], [7.417, 9.17, 15.65], [8.685, 5.351, 11.93], [4.347, 0.946, 11.814], [4.433, 6.752, 5.416], [5.133, 9.379, 5.912], [5.981, 4.989, 12.17], [4.863, 5.512, 9.645], [10.289, 5.094, 11.598], [8.927, 4.632, 14.986], [8.955, 9.348, 7.053], [0.341, 8.533, 15.032], [5.259, 4.156, 5.472], [5.568, 6.259, 13.103], [7.43, 5.257, 15.072], [5.555, 7.592, 12.022], [5.316, 0.977, 10.52], [6.411, 3.986, 14.964], [8.358, 6.497, 8.307], [4.301, 8.592, 11.56], [7.746, 3.038, 12.575], [2.8, 1.215, 11.535], [4.256, 7.725, 7.854], [8.656, 6.835, 9.859], [0.731, 6.41, 11.589], [6.817, 6.023, 8.23], [4.882, 2.034, 12.852], [1.826, 8.428, 14.345], [7.475, 6.028, 16.498], [5.686, 10.2, 9.586], [9.848, 2.943, 8.029], [9.446, 10.3, 8.267], [4.425, 9.933, 12.485], [4.066, 5.213, 5.85], [1.349, 1.437, 10.862], [5.896, 3.523, 7.883], [5.955, 1.586, 5.957], [10.474, 4.151, 5.74], [6.244, 3.152, 6.337], [1.408, 8.662, 8.09], [2.59, 8.597, 5.849], [10.284, 9.016, 6.127], [8.441, 7.936, 7.627], [7.392, 4.359, 11.678], [7.485, 0.477, 13.693], [6.064, 0.06, 6.571], [7.864, 3.404, 6.15], [1.165, 8.214, 6.557], [2.559, 4.74, 5.403], [1.379, 4.453, 7.906], [7.147, 9.555, 9.922], [1.142, 0.301, 9.717], [1.242, 4.994, 6.354], [0.971, 6.608, 6.386], [2.473, 6.615, 9.484], [8.375, 10.12, 14.804], [0.398, 9.596, 9.028], [4.621, 9.047, 10.044], [7.117, 4.115, 10.092], [9.262, 3.897, 6.814], [3.867, 6.323, 8.643], [2.788, 8.046, 11.573], [5.434, 0.229, 8.07], [4.122, 8.143, 6.256], [0.367, 8.462, 10.25], [6.134, 4.733, 8.944], [9.126, 5.378, 7.456], [7.634, 10.082, 6.414], [3.843, 5.244, 7.449], [3.677, 6.988, 18.522], [5.609, 7.268, 22.643], [5.607, 9.991, 22.449], [9.498, 5.799, 16.901], [9.108, 7.267, 22.641], [7.36, 4.781, 24.404], [6.396, 2.13, 14.06], [7.508, 5.902, 20.801], [9.111, 9.991, 22.45], [0.358, 2.341, 24.454], [9.108, 3.488, 24.031], [9.33, 6.805, 19.973], [8.899, 10.007, 20.337], [3.857, 4.782, 24.404], [9.106, 2.017, 22.641], [10.312, 0.579, 17.246], [3.857, 7.59, 24.456], [7.358, 2.34, 24.46], [1.478, 3.247, 17.678], [7.877, 8.375, 20.044], [0.403, 4.18, 12.769], [9.11, 8.738, 24.033], [0.359, 7.59, 24.456], [0.359, 10.032, 24.407], [0.048, 8.659, 20.301], [2.422, 4.582, 20.409], [0.762, 4.794, 16.604], [9.301, 5.067, 18.787], [1.572, 0.302, 18.542], [7.41, 0.965, 20.806], [0.493, 5.914, 20.796], [0.357, 4.782, 24.404], [2.109, 3.488, 24.031], [3.658, -0.034, 18.182], [5.159, 1.779, 15.587], [3.741, 0.709, 20.653], [7.358, 10.03, 24.406], [5.471, 0.773, 18.538], [2.982, 8.726, 19.368], [9.11, 4.741, 22.447], [3.289, 2.121, 17.739], [2.109, 9.99, 22.449], [5.609, 4.742, 22.448], [5.609, 2.017, 22.644], [6.688, 3.375, 19.66], [5.609, 3.488, 24.031], [7.358, 6.153, 22.931], [0.409, 9.414, 16.353], [4.647, 8.658, 17.485], [8.826, -0.069, 18.404], [2.109, 2.016, 22.642], [1.196, 3.266, 19.699], [3.858, 2.341, 24.457], [3.858, 0.901, 22.932], [5.758, 5.063, 20.264], [7.359, 7.589, 24.458], [2.107, 4.741, 22.448], [2.109, 8.737, 24.032], [4.22, 3.512, 20.347], [3.867, 6.145, 20.695], [0.357, 6.152, 22.93], [5.609, 8.738, 24.033], [0.357, 0.902, 22.931], [2.108, 7.268, 22.64], [3.858, 10.032, 24.408], [2.702, 5.14, 18.467], [5.5, 6.239, 18.621], [1.626, 9.892, 20.364], [9.034, 0.857, 15.635], [7.357, 0.902, 22.933], [3.858, 6.153, 22.93], [5.499, 1.742, 20.242], [9.241, 3.135, 20.062], [3.151, 3.763, 15.765], [2.875, 1.617, 14.985], [10.284, 4.482, 10.102], [3.846, 8.501, 15.286], [8.039, 8.22, 11.252], [0.133, 0.777, 20.818], [1.079, 1.933, 16.003], [3.0, 6.916, 16.48], [4.198, 6.296, 13.869], [3.191, -0.115, 16.181], [10.089, 2.488, 17.959], [1.961, 5.69, 15.031], [9.806, 2.632, 13.688], [9.336, 7.431, 18.02], [4.857, 3.371, 17.014], [7.103, 8.412, 17.752], [-0.033, 6.982, 15.398], [9.613, 9.222, 14.096], [6.925, 6.417, 13.999]]}, "run_times": ["melt and quench of 2 cells with the learned potential PET-MAD, 64 runs (164 atoms): 2,636 to 8,797 s each on 4 vCPUs (AMD EPYC, Intel Xeon).", "r²SCAN relaxation, 127 runs (164 atoms): 116 to 1,249 s each on 16 vCPUs (AMD EPYC, Intel Xeon).", "HSE06 single point, 4 runs (164 atoms): 659 to 1,110 s each on 16 vCPUs (Intel Xeon)."]}